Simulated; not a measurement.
{"formula": "SiTe2", "space_group": "P-3m1", "property": "surface energy and work function", "of": {"face": "(1 0 -1 1)", "termination": "Te, with Si at 1.26 Å beneath it as cut"}, "method": {"name": "r²SCAN+rVV10 on a slab", "program": "dft", "known_error": "In our r²SCAN tests, work functions were 0.2 eV too low on average and up to 0.7 (37 faces of 16 crystals), and five elements' mean surface energies within 21% of measurement; compounds' are untested."}, "notes": ["The surface stress is rough: in our test on one face of a metal, it went from 0.8 to 1.9 N/m with the mesh and the thickness.", "Layers, chains or molecules can stay where the learned potential left them, with forces under the limit, so the outer atoms' moves are unsure.", "The cut breaks 14.1 Si–Te (2.71 Å) bonds per nm², for the two new faces together.", "The slab is bare and stoichiometric. A learned potential (PET-OMat) chose its cut and starting positions, from which r²SCAN+rVV10 relaxed it. A reconstruction may have been missed, and no other thickness was tried.", "The values leave out spin–orbit coupling.", "The remaining notes are on the crystal's structure and ground state.", "A real form can lie above another if it is made at high pressure or temperature. DFT can also misrank two forms, as r²SCAN puts rutile above anatase, and hcp Co above bcc."], "caution": "Some of these results are doubtful; see the notes after them.", "values": {"surface_energy_J_per_m2": 0.24, "work_function_eV": 5.3, "tensile_surface_stress_averaged_over_directions_N_per_m": 0.6, "outer_atoms_move_out_from_slab_middle_A": {"Te": 0.86}}, "structure": {"cell": {"a": 3.788, "c": 6.74}, "sites": [["Si", "1a", 0, 0, 0], ["Te", "2d", "1/3", "2/3", 0.2386]], "relaxed_in": "r²SCAN+rVV10", "starting_structure": "a calculated one from the Materials Project", "slab": {"atoms": 18, "thickness_A": 17.7, "surface_cell": {"a": 3.79, "b": 7.73, "gamma": 75.8}}}, "ground_state": {"method": "r²SCAN+rVV10", "program": "dft", "energy_above_hull_meV_per_atom": 122, "magnetic_order": "none"}, "notes_on_the_results": {"notes": ["Relaxing moves Te atoms by up to 2.0 Å, so the values are of a face that has rearranged, and may no longer end as it was cut.", "The remaining notes are on the crystal's structure and ground state.", "The crystal lies 122 meV per atom above another structure of this formula, one built by analogy with a form of SiS₂, in space group P2_1/c, whose strongest bonds, judged by their lengths, form a three-dimensional network."]}, "run_times": {"this_property": ["The learned potential PET-OMat, first guess at the structure, which DFT may not use (3 atoms): 10 s on 4 vCPUs (AMD EPYC).", "The learned potential PET-OMat, screening and relaxations of candidate slabs, 3 runs (at most 112 atoms): from 38 s (1 face) to 97 s (12 faces) on 16 vCPUs (Intel Xeon), summing to 2.9 min.", "r²SCAN+rVV10 relaxation in a fixed cell (6 atoms, 100 k-points, cell with vacuum, 3 steps): 17 s on 4 vCPUs (AMD EPYC).", "r²SCAN+rVV10 relaxation in a fixed cell, 2 runs (cell with vacuum, 8 steps): 5.8 min (18 atoms, 50 k-points) and 6.0 min (27 atoms, 30 k-points) on 16 vCPUs.", "r²SCAN+rVV10 single point, 3 runs: from 5 s (3 atoms, 2,250 k-points) to 23 s (3 atoms, 2,310 k-points) on 4 vCPUs (AMD EPYC), summing to 34 s.", "r²SCAN+rVV10 single point, 3 runs: from 13 s (3 atoms, 2,625 k-points) to 1.9 min (27 atoms, 75 k-points, cell with vacuum) on 16 vCPUs (AMD EPYC), summing to 2.8 min.", "Together these used 4.7 vCPU-hours.", "These runs were for 3 cuts of its faces together."]}}